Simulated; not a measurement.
{"subject": "a clean grain boundary", "material": "Al (fcc)", "boundary": "Σ33 (118)[1-10] symmetric tilt boundary", "method": "Plane-wave PAW DFT in our DFT code, at 0 K, without vibrations or spin–orbit coupling. The cell is a periodic bicrystal of 150 atoms, with two equivalent boundaries about 19 Å apart. r²SCAN relaxed its atoms (to 0.01 eV/Å, from a shaken start in place of the program's test for saddles) and its third vector, with the other two held at r²SCAN's bulk lattice. The boundary's energy is the bicrystal's excess over the perfect crystal, on the same k-points in the plane. The work of separation is the energy to part one boundary into two faces in the same repeat, so it has no plastic work and no larger reconstruction. The faces are as the cut leaves them, and may keep part of the boundary. r²SCAN relaxed the faces on a coarser mesh, and their energy is on the bicrystal's. The values in PBEsol and RPBE are single points on r²SCAN's structures, scaled evenly to each method's own bulk volume. The bicrystal's mesh has 128 k-points, a Gaussian smearing of 0.15 eV is extrapolated to none, and the smooth cutoff's middle is 450 eV in r²SCAN, 450 eV in PBEsol and 450 eV in RPBE. The search for lower electronic states was on for these energies.", "search": "Potentials only proposed the structures. 3,763 trials, many with annealing, varied the grains' slide and the boundary's number of atoms, in one coincidence cell alone. Most ran on the learned potential NEP89, and the learned potential PET-MAD ranked the best. The first two searches, which were independent, ended on the same energy. r²SCAN relaxed 6 candidates, and this is the lowest that ended soundly, or the simplest within 0.003 J/m² plus 0.7% of it. The cut is the weakest that the potential found among 84 flat and wavy ones, with the two weakest compared in r²SCAN.", "lab_check": "This sort missed its lab check, of clean boundaries in metals. The median of three of our higher-energy boundaries stood for a polycrystal. The energies were measured hot, and ours are at 0 K. Works of separation are unchecked.", "our_tests": "These are of samples from all our crystals. Of 62 boundaries searched again, about three times as long and from other seeds, 4 fell by 3 to 5% in energy and no other by over 1%. In 30, grains 1.7 times as thick changed the energy by 1.3% on average (at most 6.5%), and the excess volume by 0.03 Å (10% of its mean). Relaxing 13 again, with no symmetry and the program's own tolerances and test for saddles, left 12 within 0.5%, while one grain of the other transformed. On six, VASP's r²SCAN was within 3% of our DFT code's in the work of separation, and in the energy within 4%, or 0.003 J/m² for a twin of 0.02.", "geometry": {"relation": "The upper grain is the lower one turned by 180° about the boundary's normal.", "disorientation_deg": 20.1, "lower_grain's_directions": {"x": "[1-10]", "y": "[44-1]"}, "r²SCAN_lattice_constants_A": [3.995, 3.995, 3.995], "in_series": ["symmetric tilt about [1-10], at 20.1° (the tilt angle, which is 0° on (001))"]}, "boundary_energy_J_m2": {"r²SCAN": 0.616, "PBEsol": 0.526, "RPBE": 0.47}, "work_of_separation_J_m2": {"r²SCAN": 1.61, "PBEsol": 1.74, "RPBE": 1.31}, "agreement": "The methods agree on the sign of the boundary's energy, and span 24% of r²SCAN's value. The methods agree on the sign of the work of separation, and span 27% of r²SCAN's value.", "r²SCAN_plain_faces": {"about": "r²SCAN relaxed the perfect crystal's slab, 14 Å thick or more and in its smallest repeat, at the flat cut on this plane that the potential found weakest. Where the grains' planes differ, it's the mean of their two slabs. The work to those faces is the work of that cleaving less the boundary's energy.", "work_of_cleaving_the_perfect_crystal_J_m2": 2.22, "work_of_separation_to_those_faces_J_m2": 1.6}, "r²SCAN_form": {"about": "A bond joins atoms within 3.41 Å. An atom is disturbed if its nearest shells, of twelve or more atoms, lie, as a root mean square, over a tenth of the shortest bond from their places in either grain. A hole's radius is the distance from its middle to the nearest nucleus. Counts are for one boundary.", "excess_volume_A3_per_A2": 0.36, "repeat_in_coincidence_cells": 1, "repeat's_area_A2": 64.8, "the_boundary's_plane_is": "a mirror", "disturbed_atoms_per_nm2": 24.7, "net_bonds_missing_per_nm2": 9.3, "bonds_cut_in_separation_per_nm2": 49.4, "shortest_distances_A": {"bicrystal": {"Al–Al": 2.53}, "bulk": {"Al–Al": 2.82}}, "roomiest_hole's_radius_A": {"bicrystal": 2.42, "bulk": 2.0}}, "r²SCAN_sites": {"about": "The 12 most disturbed of the boundary's unlike sites, and then the bulk's.", "columns": ["element", "height_over_the_boundary_A", "in_each_repeat", "bonds", "shortest_bond_A", "mean_bond_A", "voronoi_volume_A3"], "rows": [["Al", 0.0, 1, 12, 2.82, 3.01, 19.5], ["Al", 1.26, 2, 9, 2.53, 2.75, 17.3], ["Al", 1.35, 2, 12, 2.67, 2.85, 16.1], ["Al", 0.0, 1, 11, 2.69, 2.75, 15.1], ["Al", 0.0, 1, 13, 2.82, 2.96, 17.6], ["Al", 0.0, 1, 11, 2.7, 2.76, 15.4], ["Al", 0.0, 1, 13, 2.82, 3.04, 19.3], ["Al", 2.32, 2, 11, 2.71, 2.86, 17.3], ["Al", 1.51, 2, 11, 2.75, 2.84, 17.5], ["Al", 3.02, 2, 11, 2.67, 2.81, 16.4], ["Al", 0.0, 1, 12, 2.8, 2.84, 16.2], ["Al", 1.92, 2, 12, 2.69, 2.82, 15.6], ["Al", "bulk", null, 12, 2.82, 2.82, 15.9]]}, "r²SCAN_other_forms": [{"repeat_in_coincidence_cells": 1, "boundary_energy_J_m2": 0.614, "excess_volume_A3_per_A2": 0.41}, {"repeat_in_coincidence_cells": 1, "boundary_energy_J_m2": 0.618, "excess_volume_A3_per_A2": 0.3}], "r²SCAN_structure": {"about": "The relaxed bicrystal, in Cartesian Å. One boundary lies at z = 18.80, and the other at about 0.", "cell": [[2.825, 0.0, 0.0], [0.0, 22.948, 0.0], [0.0, 0.0, 37.599]], "atoms": ["Al 1.41 8.83 0.00", "Al 1.41 18.81 0.00", "Al 0.00 6.10 0.00", "Al 1.41 15.91 0.00", "Al 0.00 3.16 0.00", "Al 1.41 13.06 0.00", "Al 1.41 21.55 1.26", "Al 0.00 11.15 1.35", "Al 1.41 1.35 1.51", "Al 0.00 14.31 1.92", "Al 1.41 4.28 2.01", "Al 0.00 17.10 2.10", "Al 1.41 7.00 2.32", "Al 0.00 19.75 2.68", "Al 1.41 9.61 3.02", "Al 0.00 22.65 3.33", "Al 1.41 12.47 3.48", "Al 0.00 2.47 3.71", "Al 1.41 15.35 4.01", "Al 0.00 5.26 4.19", "Al 1.41 18.07 4.43", "Al 0.00 7.95 4.71", "Al 1.41 20.85 4.93", "Al 0.00 10.75 5.21", "Al 1.41 0.73 5.49", "Al 0.00 13.55 5.69", "Al 1.41 3.50 5.94", "Al 0.00 16.35 6.20", "Al 1.41 6.26 6.45", "Al 0.00 19.12 6.66", "Al 1.41 9.03 6.94", "Al 0.00 21.90 7.17", "Al 1.41 11.82 7.43", "Al 0.00 1.75 7.69", "Al 1.41 14.60 7.91", "Al 0.00 4.52 8.17", "Al 1.41 17.39 8.41", "Al 0.00 7.30 8.67", "Al 1.41 20.16 8.89", "Al 0.00 10.08 9.15", "Al 1.41 0.00 9.40", "Al 0.00 12.87 9.65", "Al 1.41 2.78 9.91", "Al 0.00 15.65 10.13", "Al 1.41 5.56 10.39", "Al 0.00 18.43 10.63", "Al 1.41 8.35 10.88", "Al 0.00 21.19 11.11", "Al 1.41 11.13 11.37", "Al 0.00 1.04 11.63", "Al 1.41 13.92 11.86", "Al 0.00 3.83 12.14", "Al 1.41 16.69 12.35", "Al 0.00 6.60 12.60", "Al 1.41 19.45 12.86", "Al 0.00 9.40 13.11", "Al 1.41 22.22 13.31", "Al 0.00 12.20 13.59", "Al 1.41 2.10 13.87", "Al 0.00 15.00 14.09", "Al 1.41 4.88 14.37", "Al 0.00 17.69 14.61", "Al 1.41 7.60 14.79", "Al 0.00 20.48 15.09", "Al 1.41 10.48 15.32", "Al 0.00 0.30 15.47", "Al 1.41 13.33 15.78", "Al 0.00 3.20 16.12", "Al 1.41 15.95 16.48", "Al 0.00 5.85 16.70", "Al 1.41 18.67 16.79", "Al 0.00 8.63 16.88", "Al 1.41 21.60 17.28", "Al 0.00 11.80 17.45", "Al 1.41 1.40 17.54", "Al 1.41 14.12 18.80", "Al 1.41 4.13 18.80", "Al 0.00 16.85 18.80", "Al 1.41 7.04 18.80", "Al 0.00 19.79 18.80", "Al 1.41 9.89 18.80", "Al 1.41 1.40 20.06", "Al 0.00 11.80 20.15", "Al 1.41 21.60 20.31", "Al 0.00 8.63 20.72", "Al 1.41 18.67 20.81", "Al 0.00 5.85 20.90", "Al 1.41 15.95 21.12", "Al 0.00 3.20 21.48", "Al 1.41 13.33 21.82", "Al 0.00 0.30 22.13", "Al 1.41 10.48 22.28", "Al 0.00 20.48 22.51", "Al 1.41 7.60 22.81", "Al 0.00 17.69 22.99", "Al 1.41 4.88 23.23", "Al 0.00 15.00 23.51", "Al 1.41 2.10 23.73", "Al 0.00 12.20 24.01", "Al 1.41 22.22 24.29", "Al 0.00 9.40 24.49", "Al 1.41 19.45 24.74", "Al 0.00 6.60 25.00", "Al 1.41 16.69 25.25", "Al 0.00 3.83 25.46", "Al 1.41 13.92 25.73", "Al 0.00 1.04 25.97", "Al 1.41 11.13 26.23", "Al 0.00 21.19 26.49", "Al 1.41 8.35 26.71", "Al 0.00 18.43 26.97", "Al 1.41 5.56 27.21", "Al 0.00 15.65 27.47", "Al 1.41 2.78 27.69", "Al 0.00 12.87 27.95", "Al 1.41 0.00 28.20", "Al 0.00 10.08 28.45", "Al 1.41 20.16 28.71", "Al 0.00 7.30 28.93", "Al 1.41 17.39 29.19", "Al 0.00 4.52 29.43", "Al 1.41 14.60 29.68", "Al 0.00 1.75 29.91", "Al 1.41 11.82 30.17", "Al 0.00 21.90 30.43", "Al 1.41 9.03 30.66", "Al 0.00 19.12 30.93", "Al 1.41 6.26 31.15", "Al 0.00 16.35 31.40", "Al 1.41 3.50 31.66", "Al 0.00 13.55 31.91", "Al 1.41 0.73 32.10", "Al 0.00 10.75 32.38", "Al 1.41 20.85 32.67", "Al 0.00 7.95 32.89", "Al 1.41 18.07 33.17", "Al 0.00 5.26 33.41", "Al 1.41 15.35 33.59", "Al 0.00 2.47 33.89", "Al 1.41 12.47 34.12", "Al 0.00 22.65 34.27", "Al 1.41 9.61 34.58", "Al 0.00 19.75 34.92", "Al 1.41 7.00 35.28", "Al 0.00 17.10 35.50", "Al 1.41 4.28 35.59", "Al 0.00 14.31 35.68", "Al 1.41 1.35 36.08", "Al 0.00 11.15 36.25", "Al 1.41 21.55 36.34"]}, "run_times": ["search for the boundary's low forms, on the learned potential NEP89 (in LAMMPS) and the learned potential PET-MAD, 2 runs: 560 to 1,504 s each on 16 vCPUs (AMD EPYC, Intel Xeon).", "r²SCAN relaxation of the bulk, in our DFT code (1 atoms): 8 s on 16 vCPUs (AMD EPYC).", "r²SCAN relaxation of one form of the boundary, with single points of it and of the perfect crystal, in our DFT code, 6 runs (150 atoms): 117 to 473 s each on 32 vCPUs (AMD EPYC, Intel Xeon).", "r²SCAN single points of the bicrystal and the perfect crystal, in our DFT code, 3 runs (77 to 150 atoms): 272 to 750 s each on 32 vCPUs (AMD EPYC, Intel Xeon).", "search for the weakest cut, on the learned potential PET-MAD (150 atoms): 140 s on 16 vCPUs (Intel Xeon).", "r²SCAN relaxation and single point of the cleaved cell, in our DFT code, 2 runs (150 atoms): 401 to 406 s each on 32 vCPUs (AMD EPYC).", "PBEsol relaxation of the bulk, in our DFT code (1 atoms): 8 s on 16 vCPUs (AMD EPYC).", "PBEsol single points of the bicrystal and the perfect crystal, in our DFT code (150 atoms): 244 s on 32 vCPUs (AMD EPYC 9755).", "PBEsol single point of the cleaved cell, in our DFT code, in which at least one calculation stopped for want of memory: 344 s on 32 vCPUs (AMD EPYC).", "PBEsol single point of the cleaved cell, in our DFT code (150 atoms): 24 s on one H100.", "RPBE relaxation of the bulk, in our DFT code (1 atoms): 9 s on 16 vCPUs (AMD EPYC).", "RPBE single points of the bicrystal and the perfect crystal, in our DFT code (150 atoms): 402 s on 32 vCPUs (Intel Xeon).", "RPBE single point of the cleaved cell, in our DFT code (150 atoms): 575 s on 32 vCPUs (AMD EPYC 9755).", "search for the perfect crystal's weakest flat cut, on the learned potential PET-MAD (57 atoms): 19 s on 8 vCPUs (Intel Xeon).", "r²SCAN relaxation and single point of the cleaved cell, in our DFT code (57 atoms): 162 s on 16 vCPUs (Intel Xeon)."]}